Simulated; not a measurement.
{"film": "amorphous TiSi₂O₆", "gas": "Kr", "method": "Plane-wave PAW DFT in VASP 6.6.1, at Γ, in fixed periodic cells with one neutral molecule or atom of the gas. The learned potential PET-MAD-S 1.6, with D3, proposed the sites and paths, and chose the optimiser's steps. Any structure here was then relaxed on r²SCAN+rVV10's own forces, with a cutoff of 400 eV and VASP's standard PAW datasets for most non-metals. Those settings also gave the vibrations, and leave multiple bonds such as N₂'s about 1% too long. Energies are single points at those structures, with more accurate datasets and a cutoff of 600 eV, in r²SCAN+rVV10, rev-vdW-DF2, PBE0-D3(BJ) and r²SCAN. The last lacks long-range dispersion, and any of them may prefer another site or path than the first's. Spin is assumed to be absent. Energies have no zero-point or thermal term, unless they say so.", "cells": "The film is modelled by 5 periodic cells, with no surface, which were chosen from 8 for a low energy and a wide gap. They were quenched from the melt, with springs to keep hot anions from pairing: 3 by the learned potential NEP89, under 1 GPa, at a median of about 10 K/ps and 2 by the learned potential PET-MAD-S 1.6 at a median of about 300 K/ps. The learned potential PET-MAD-S 1.6 then annealed each briefly and kept whichever of 210 or more local disturbances lowered it, and r²SCAN+rVV10 relaxed it to zero stress. This case tried 5 of them, with their atoms relaxed again in VASP.", "check_against_measurements": "This case has no verdict of its own. r²SCAN+rVV10's medians, with zero-point energy, were compared with measurements by marks that were set beforehand. For He, Ne, H₂, O₂, Ar and N₂ in plain, melt-quenched amorphous SiO₂ they're 0.07 eV from silica glass's heats of solution on average, and five bind too strongly. That passes the mark of 0.1 eV, but is 64% of their mean size, so it shows little more than that they're small. SiO₂ of ordinary density that was built by bond switching does the same.", "known_errors": "These are in r²SCAN+rVV10, with percentages of the values' mean size. A case's cells scatter by 0.12 eV (33%) on average, as a standard deviation, so a median of five is itself rough. In cells of 22 films, nearly all of light elements, eight k-points, relaxing at the final settings, or single points in a second code (our DFT code) each moved the value by at most 0.006 eV (under 2%) on average, as did eight copies of the cell with one molecule, in the learned potential. A harder search from another seed found a site more than 0.05 eV lower in 1 of 30 cells, by 0.38 eV (57% of that one).", "film_alone": {"atoms_in_a_cell": {"O": 72, "Si": 24, "Ti": 12}, "density_g_per_cm3": 2.49, "median_gap_at_Γ_eV": {"r²SCAN+rVV10": 3.71, "rev-vdW-DF2": 3.31, "PBE0-D3(BJ)": 5.78, "r²SCAN": 3.71}}, "definitions": "A cell's energy of solution is that of moving one molecule or atom from the vacuum to the lowest site found in that cell, and is negative where it binds. The gas has to stay whole, with no new covalent bond, though it may bind to a metal's ion, and H₂O, NH₃, HF and H₂ to any cation. The potential relaxed it from dozens of starts in each cell, and r²SCAN+rVV10 from the lowest few of those. A real film also has rare sites that cells so small lack, which could hold the first of a gas more tightly. The gas's vibrations are harmonic, with the film held. One whose force constant is negative or under 0.05 eV/Å² is listed as soft, and is raised to that wherever it's used. The film's strain energy is that of its atoms as they stand, with the gas taken away, minus the relaxed film's. Two of the film's atoms count as bonded up to 0.33 Å beyond their covalent radii's sum, but not a metal to a metal, Si or Ge, nor two cations that only share an edge. A bond is listed as broken or made only if their distance also changes by more than 0.5 Å.", "cells_with_a_value": 5, "median_energy_of_solution_eV": {"r²SCAN+rVV10": -0.28, "rev-vdW-DF2": -0.21, "PBE0-D3(BJ)": -0.26, "r²SCAN": -0.02}, "methods_with_dispersion_agree": {"on_the_sign": true, "spread_eV": 0.07, "as_a_percent_of_r²SCAN+rVV10's": 25}, "r²SCAN+rVV10's_median_with_the_gas's_zero-point_energy_eV": -0.27, "by_cell": {"cell 1": {"energy_above_the_free_gas_eV": {"r²SCAN+rVV10": -0.28, "rev-vdW-DF2": -0.21, "PBE0-D3(BJ)": -0.26, "r²SCAN": 0.0}, "r²SCAN+rVV10": {"zero-point_energy_above_the_free_gas's_eV": 0.01, "gas's_wavenumbers_per_cm": [40, 50, 80], "nearest_contacts_Å": "Kr···O 3.16, Kr···O 3.21, Kr···O 3.30, Kr···O 3.46, Kr···O 3.46, Kr···O 3.49", "gas's_Bader_charge": 0.01, "from_its_centre_to_the_untouched_film's_nearest_atom_Å": 3.05, "film's_largest_move_Å": "O 0.11", "film's_strain_energy_eV": 0.02, "film's_bonds_changed": "none", "film's_atoms_within_4_Å_of_that_centre": "O 1.24 2.53 -1.43; O -1.77 -2.54 -0.85; O 2.46 -2.07 0.77; O -1.58 -2.50 1.80; O -0.07 2.05 2.79; O -2.86 1.97 0.40; O -1.83 0.10 3.03; O 2.01 0.45 -2.92; Si -1.31 -3.36 0.46; O 2.38 2.10 1.81; O 0.28 -3.72 0.38; O -1.23 3.40 -1.07; Si 0.33 3.68 -0.75; O 0.55 3.70 0.85; O -3.68 -0.52 1.05; Si 1.09 3.00 2.19; Ti -2.76 -1.28 2.42; Si 2.37 1.95 -2.41; Si -0.69 0.93 3.77"}}, "cell 2": {"energy_above_the_free_gas_eV": {"r²SCAN+rVV10": -0.28, "rev-vdW-DF2": -0.21, "PBE0-D3(BJ)": -0.28, "r²SCAN": -0.02}, "r²SCAN+rVV10": {"zero-point_energy_above_the_free_gas's_eV": 0.01, "gas's_wavenumbers_per_cm": [30, 40, 80], "nearest_contacts_Å": "Kr···O 3.17, Kr···O 3.22, Kr···O 3.35, Kr···O 3.45, Kr···O 3.51, Kr···O 3.52", "gas's_Bader_charge": 0.01, "from_its_centre_to_the_untouched_film's_nearest_atom_Å": 3.07, "film's_largest_move_Å": "O 0.10", "film's_strain_energy_eV": 0.01, "film's_bonds_changed": "none", "film's_atoms_within_4_Å_of_that_centre": "O -0.06 -0.63 3.10; O 0.65 -0.57 -3.11; O -0.88 1.71 -2.75; O -2.99 1.54 0.75; O 0.59 -3.10 1.55; O 1.52 3.18 0.18; O 3.61 0.37 -0.11; O -1.54 3.40 -0.54; O 1.41 1.71 3.07; Si -0.34 0.53 -3.76; O -3.22 -1.55 1.42; Ti -3.85 -0.05 0.63; O 2.58 -2.15 -2.16; Si 0.53 0.63 3.91"}}, "cell 3": {"energy_above_the_free_gas_eV": {"r²SCAN+rVV10": 0.12, "rev-vdW-DF2": 0.21, "PBE0-D3(BJ)": 0.16, "r²SCAN": 0.43}, "r²SCAN+rVV10": {"zero-point_energy_above_the_free_gas's_eV": 0.02, "gas's_wavenumbers_per_cm": [40, 80, 130], "nearest_contacts_Å": "Kr···O 2.98, Kr···O 2.99, Kr···O 3.06, Kr···O 3.07, Kr···O 3.21, Kr···O 3.31", "gas's_Bader_charge": 0.02, "from_its_centre_to_the_untouched_film's_nearest_atom_Å": 2.73, "film's_largest_move_Å": "Ti 0.77", "film's_strain_energy_eV": 0.13, "film's_bonds_changed": {"broken": {"Ti–O": 1}, "made": {"Ti–O": 1}}, "film's_atoms_within_4_Å_of_that_centre": "O 0.34 -0.52 -2.92; O -1.85 1.01 2.13; O 0.48 2.29 1.98; O 1.31 -2.43 -1.34; O 2.37 2.15 0.28; O -1.38 -3.00 -0.19; Si 1.67 -1.37 -2.53; Si -2.91 -0.13 1.67; O 2.91 -1.56 0.66; O -3.41 0.19 0.17; Si 1.21 3.12 0.82; O -0.14 -2.68 2.16; O 0.10 3.46 -0.32; O -2.50 -1.72 1.79; O 2.87 -0.42 -2.00; Si -0.94 2.22 2.72; Si -1.57 -3.02 1.43; Ti -0.14 -3.61 -1.33; O -0.73 1.81 -3.41; Si 0.41 0.78 -3.90"}}, "cell 4": {"energy_above_the_free_gas_eV": {"r²SCAN+rVV10": -0.31, "rev-vdW-DF2": -0.26, "PBE0-D3(BJ)": -0.31, "r²SCAN": -0.04}, "r²SCAN+rVV10": {"zero-point_energy_above_the_free_gas's_eV": 0.01, "gas's_wavenumbers_per_cm": [40, 50, 70], "nearest_contacts_Å": "Kr···O 3.25, Kr···O 3.27, Kr···O 3.36, Kr···O 3.44, Kr···O 3.47, Kr···O 3.51", "gas's_Bader_charge": 0.02, "from_its_centre_to_the_untouched_film's_nearest_atom_Å": 3.21, "film's_largest_move_Å": "O 0.04", "film's_strain_energy_eV": 0.0, "film's_bonds_changed": "none", "film's_atoms_within_4_Å_of_that_centre": "O 0.89 -2.75 -1.49; O -0.29 3.17 -0.75; O -2.49 -2.04 0.95; O -1.53 2.55 1.73; O 0.65 0.72 -3.33; O 2.31 -0.04 2.65; O 2.71 -0.64 -2.28; O 2.48 2.26 1.34; O -0.33 -2.88 2.16; O 3.63 -0.70 0.47; O 2.23 -2.52 1.68; Si -1.83 -2.36 2.39; Si -1.19 3.60 0.55; Si 3.15 -1.22 1.94; O -1.77 -1.03 3.34"}}, "cell 5": {"energy_above_the_free_gas_eV": {"r²SCAN+rVV10": -0.33, "rev-vdW-DF2": -0.31, "PBE0-D3(BJ)": -0.19, "r²SCAN": -0.04}, "r²SCAN+rVV10": {"zero-point_energy_above_the_free_gas's_eV": 0.01, "gas's_wavenumbers_per_cm": [30, 50, 60], "nearest_contacts_Å": "Kr···O 3.35, Kr···O 3.39, Kr···O 3.41, Kr···O 3.49, Kr···O 3.50, Kr···O 3.60", "gas's_Bader_charge": 0.01, "from_its_centre_to_the_untouched_film's_nearest_atom_Å": 3.24, "film's_largest_move_Å": "O 0.72", "film's_strain_energy_eV": 0.02, "film's_bonds_changed": {"made": {"Ti–O": 1}}, "film's_atoms_within_4_Å_of_that_centre": "O 2.23 2.19 -1.20; O -2.44 2.36 -0.13; O -0.25 -2.85 1.84; O -0.99 -0.58 3.29; O -0.37 -3.35 -0.92; O -0.14 3.43 -1.08; O 1.90 -2.49 -1.82; O 3.04 -0.17 -2.12; O -3.17 -1.32 1.44; Si -1.34 3.53 0.01; O 1.95 0.62 3.20; Si 3.44 1.12 -1.25; Si -0.78 -3.74 0.57; O -3.16 -1.94 -1.11; O 3.82 0.69 0.26; Ti 0.28 -2.77 -2.71; Ti -2.75 -0.31 2.84"}}}, "notes_on_the_results": {"doubts": ["At cell 3's lowest site, the film has settled 0.09 eV below its first form, even with the gas taken out, so that energy counts from the settled film."]}, "run_times": ["r²SCAN+rVV10 relaxation and vibrations of the free gas, in VASP (1 atoms): 47 s on 16 vCPUs (AMD EPYC).", "single points in r²SCAN+rVV10, then rev-vdW-DF2, then r²SCAN, then PBE0-D3(BJ), in VASP, 17 runs (1 to 109 atoms): 177 to 5,480 s each on 16 vCPUs (AMD EPYC, Intel Xeon).", "r²SCAN+rVV10 relaxation of the film alone, in VASP, 12 runs (108 atoms): 319 to 1,864 s each on 16 vCPUs (AMD EPYC, Intel Xeon).", "the search for sites and paths with the learned potential PET-MAD-S 1.6, 5 runs (109 atoms): 1,804 to 3,127 s each on 16 vCPUs (AMD EPYC).", "r²SCAN+rVV10 relaxation of the gas at a site, in VASP, 13 runs (109 atoms): 224 to 1,191 s each on 16 vCPUs (AMD EPYC, Intel Xeon).", "r²SCAN+rVV10 search for the saddle at a top, in VASP, 25 runs (109 atoms): 490 to 4,214 s each on 16 vCPUs (AMD EPYC, Intel Xeon).", "r²SCAN+rVV10 relaxations from both sides of the highest top, in VASP, 5 runs (109 atoms): 1,970 to 3,651 s each on 16 vCPUs (AMD EPYC, Intel Xeon).", "single points in r²SCAN+rVV10, in VASP, 10 runs (108 atoms): 443 to 1,134 s each on 16 vCPUs (AMD EPYC, Intel Xeon).", "r²SCAN+rVV10 vibrations of the gas in the held film, in VASP, 10 runs (109 atoms): 633 to 1,101 s each on 16 vCPUs (AMD EPYC, Intel Xeon)."]}